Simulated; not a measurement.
{"material": "amorphous Ta₅₀Ti₃₀Nb₂₀ oxide", "nominal_atomic_percent": {"Nb": 5.97, "O": 70.15, "Ta": 14.93, "Ti": 8.96}, "how_its_cells_were_made": "The learned potential PET-MAD-S 1.6 cooled 6 melts of about 100 atoms (starting temperature 3700 to 4300 K) at 82 to 95 K/ps, with its pressure corrected to DFT's, to 45% of their starting temperature, and then to 300 K in a few ps. VASP, in r²SCAN+rVV10 without spin, then relaxed each glass's atoms and volume at 0 K. Springs kept the hot anions from pairing. So fast a quench leaves more disorder than a real glass has, and the composition may really crystallise or unmix.", "cell": "Number 1 of 6. One cell's values scatter about the glass's.", "atoms_in_the_cell": {"Nb": 6, "O": 68, "Ta": 14, "Ti": 9}, "structure": {"method": "A learned potential's quench, last relaxed in r²SCAN+rVV10 by our DFT code.", "cubic_cell_side_angstrom": 10.898, "positions_angstrom": {"Nb": [[8.67, 9.83, 6.82], [5.08, 4.23, 3.99], [0.2, 8.36, 1.07], [3.52, 0.63, 6.75], [3.03, 3.45, 0.77], [3.18, 7.11, 2.76]], "O": [[2.49, 7.48, 8.15], [9.24, 6.26, 10.64], [0.87, 3.88, 4.47], [9.55, 8.34, 5.87], [0.42, 1.55, 3.46], [7.43, 6.14, 8.5], [3.4, 5.67, 1.22], [1.92, 6.01, 3.61], [4.56, 10.56, 5.07], [5.07, 1.79, 6.36], [9.63, 10.74, 8.07], [2.64, 1.14, 4.78], [3.85, 1.54, 0.09], [3.27, 10.52, 2.58], [4.87, 7.68, 1.66], [2.73, 9.74, 6.41], [1.7, 4.5, 7.21], [9.07, 2.91, 4.46], [10.58, 6.64, 1.91], [0.99, 10.0, 4.31], [10.24, 8.83, 10.35], [3.68, 6.06, 6.01], [7.86, 8.56, 7.94], [7.91, 2.56, 7.0], [3.91, 3.2, 2.74], [6.61, 1.54, 4.0], [9.2, 0.64, 10.57], [4.75, 5.9, 3.53], [10.42, 6.87, 8.2], [6.01, 9.53, 9.38], [10.1, 5.84, 4.49], [6.63, 9.42, 3.5], [9.37, 4.39, 2.2], [10.67, 4.21, 9.14], [5.1, 8.01, 7.32], [6.6, 7.57, 10.83], [5.89, 4.43, 5.8], [4.29, 0.26, 8.38], [6.56, 1.35, 10.11], [2.15, 1.91, 1.72], [4.9, 4.01, 0.27], [1.08, 9.68, 8.68], [4.83, 6.44, 9.53], [5.66, 3.5, 8.78], [8.18, 3.82, 9.66], [10.74, 2.48, 7.03], [2.4, 1.9, 7.42], [3.58, 9.9, 10.81], [1.41, 4.12, 1.89], [0.77, 1.49, 9.5], [8.21, 9.53, 1.04], [7.37, 2.42, 1.24], [5.99, 10.49, 1.02], [6.91, 5.12, 0.64], [1.95, 8.27, 2.07], [6.73, 4.02, 3.2], [9.3, 10.83, 5.15], [0.94, 10.42, 0.55], [1.23, 6.92, 5.95], [7.01, 10.55, 6.34], [3.29, 3.68, 4.98], [1.4, 7.42, 10.69], [2.3, 3.64, 10.0], [7.74, 7.14, 2.33], [10.28, 9.35, 2.46], [8.79, 0.83, 2.49], [3.41, 8.19, 4.42], [9.36, 5.03, 6.87]], "Ta": [[10.3, 10.89, 3.61], [2.11, 2.54, 3.66], [10.77, 10.77, 9.72], [9.15, 5.4, 8.99], [10.32, 6.69, 6.15], [6.63, 3.25, 10.53], [6.34, 7.74, 8.83], [5.02, 0.03, 10.17], [5.16, 6.1, 0.39], [0.13, 5.05, 2.95], [3.39, 7.84, 6.59], [6.71, 8.7, 1.73], [6.14, 3.1, 7.05], [1.11, 3.09, 8.42]], "Ti": [[2.22, 5.08, 5.61], [2.77, 10.04, 4.24], [2.64, 0.19, 0.98], [9.41, 3.25, 6.19], [8.51, 5.84, 1.38], [6.27, 10.77, 4.68], [0.93, 7.91, 9.06], [7.85, 0.47, 0.8], [7.87, 2.51, 3.14]]}}, "density": {"method": "The volume that VASP's r²SCAN+rVV10 gave after the learned potential's quench.", "known_error": "It was 4% from the measured density (root mean square) in 45 oxide glasses and dense films.", "g_per_cm3": 5.91}, "thermal_conductivity": {"method": "Calculated by the harmonic theory of Allen and Feldman, in r²SCAN+rVV10 without spin, by our plane-wave PAW DFT code. That relaxed the cell's atoms again at its volume, to 0.003 eV/Å, and found its force constants by perturbation theory, at 500 eV and Γ. They were interpolated to 4×4×4 wavevectors, with the long-ranged forces of the Born charges. A mode's diffusivity sums its couplings to the others by the heat flux, and we gave that sum's delta function a Gaussian's standard deviation of 1.2 meV, which is four spacings of the lower half of the modes. The modes have Bose–Einstein statistics, and the structure is frozen at every temperature. Anharmonicity, the long free paths of sound waves, any electrons' heat and a film's interfaces are left out.", "known_error": "It usually reads low, and it failed its check on films. For about 55 bulk oxide glasses at room temperature, it gave a median 0.8 of the measured value, and 0.65 to 1.1 for eight in ten. About a quarter of those were measured as diffusivities, which we multiplied by our own heat capacities. For 19 oxide and nitride films the median was 0.8 too, but that range was 0.5 to 1.6, and it predicted the changes between one laboratory's films no better than assuming none. In–Zn and In–Ga–Zn oxides read 0.45 to 0.75, and no oxide of Hf or Zr could be checked. Other temperatures are nearly unchecked, and the cold values can be much lower still, as Si₃N₄'s was at 100 K.", "cautions": ["Some of these results are doubtful; see the notes after them."], "at_300_k_w_per_m_k": 0.787, "along_x_y_and_z_at_300_k_w_per_m_k": [0.762, 0.757, 0.842], "by_temperature_w_per_m_k": {"100 K": 0.398, "150 K": 0.547, "200 K": 0.653, "250 K": 0.73, "300 K": 0.787, "400 K": 0.861, "500 K": 0.904, "600 K": 0.93}, "notes_on_the_results": {"cautions": ["In this cell, some interpolated modes away from Γ are imaginary, and are left out."]}}, "dielectric_response": {"method": "Perturbation theory in r²SCAN+rVV10 by our DFT code, on a shifted 2×2×2 mesh, with the ions' part from the harmonic modes at Γ. One soft mode can dominate that part in a cell.", "known_error": "These weren't themselves checked against measurements. In 356 oxide cells both constants were a median 2% above those of a method in VASP, whose static constant erred by about 25% against measured oxides. That one was 1.6 to 1.8 times too high for five of nine films with much La or Zr, and only 0.4 to 0.6 of the four highest measured constants, those of Nb₂O₅, SrTa₂O₆, LaLuO₃ and a bismuth borate.", "electronic_dielectric_constant": 4.71, "static_dielectric_constant": 26.2, "mean_born_charges_e": {"Nb": 6.59, "O": -2.61, "Ta": 6.63, "Ti": 5.01}}, "run_times": ["r²SCAN+rVV10 relaxation, perturbation theory with a field and Allen–Feldman sums in our DFT code (97 atoms): 506 s on 16 vCPUs (AMD EPYC)."]}